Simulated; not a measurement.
{"title": "Ge₂H₆(g) → GeH₃* + GeH₃*, at neighbouring atoms of two dimers in one row (bare Ge and bare Sn) on otherwise H-covered Ge(001)-2×1", "sort": "dissociative adsorption", "process": "epitaxy on Ge from the vapour, or its doping, pretreatment or contamination", "equation": "Ge₂H₆(g) → GeH₃* + GeH₃*", "surface": "H-covered Ge(001)-2×1: rows of dimers, eight to a cell. Each dangling bond bears H, except at the reacting site. The site is neighbouring atoms of two dimers in one row (Ge and Sn), which are bare. What it costs to uncover a site isn't counted. In the equation, * marks a group on the surface.", "molecules": ["digermane"], "series": [{"series": "dissociative adsorption, as the reaction changes (crystal: Ge; face: (001)-2×1; cover of the other sites: H; at neighbouring atoms of two dimers in one row (bare Ge and bare Sn))", "what_changes": "the reaction", "here": "Ge₂H₆(g) → GeH₃* + GeH₃*"}, {"series": "dissociative adsorption, as the site changes (reaction: Ge₂H₆(g) → GeH₃* + GeH₃*; crystal: Ge; face: (001)-2×1; cover of the other sites: H; site's atoms: Ge and Sn)", "what_changes": "the site", "here": "at neighbouring atoms of two dimers in one row (bare Ge and bare Sn)"}], "method": {"slab": "The slab has 7 atomic layers, and was built at the bulk's r²SCAN+rVV10 lattice constants. Its lowest two layers are held, as is the underside's ending of H. The top's reconstruction and cover were chosen, and weren't tested against others. For this record DFT relaxed all but the 64 held atoms of the slab's 158 (SnGe₁₁₁H₄₆), in a periodic cell of 16.00 by 16.00 Å at 90° (2.56 nm²) that is 27.5 Å high.", "dft": "Plane-wave PAW DFT in our DFT code, with a cutoff of 510 eV (around which the plane waves fade out), the single k-point (0.25, 0.25), Gaussian smearing of 0.02 eV and a dipole correction. Each gas is one molecule in a box, at the same cutoff. Structures were converged on r²SCAN+rVV10's own forces, to 0.03 eV/Å unless a doubt says otherwise, by our optimiser, in which a learned potential only chooses the next point. Each energy is then a single point with a search for lower electronic states, magnetic ones included. The values in HSE06-D3(BJ), rev-vdW-DF2 and RPBE are such single points on r²SCAN+rVV10's structures, and not those methods' own minima or saddles. RPBE has no dispersion term, so can put a state that dispersion binds, as it does a large adsorbed molecule, far too high.", "search": "Paths were searched with the potential PET-MAD (PET-MAD-S 1.6, learned from r²SCAN without spin), with D3(BJ) added. From 2 choices of reacting atoms it relaxed 105 poses with the bonds half made, tried to climb from 17 of them to saddles, and drove the bonds from 10 other starts, and found 10 paths, repeats included. The choices were of these sorts: GeH₃ goes to the Ge atom and GeH₃ to the Sn atom; GeH₃ goes to the Sn atom and GeH₃ to the Ge atom. 4 of the lowest paths were then tried in DFT. The record gives one that runs downhill from the gas if there is one, and otherwise the lowest, preferring those without side reactions. Each saddle has a negative curvature in DFT, and was followed down on both sides. A lower path, or another reaction altogether, may exist. Any barrier between the gas and the path's start wasn't searched for in DFT.", "clusters": "A value “on a cluster” is the slab's in HSE06-D3(BJ), plus the named method's less HSE06-D3(BJ)'s on H20Ge10Sn, which is cut from each structure around the reacting atoms, with H on its 12 cut bonds. A gas is its own cluster. Those runs are our DFT code's, all-electron and scalar-relativistic, with the functionals in x2c-TZVPPall with added diffuse functions, and with no counterpoise correction. Whatever the cluster leaves out, such as most of a molecule's binding by dispersion, stays the hybrid's. As a test of the cut, the change from r²SCAN+rVV10 to HSE06-D3(BJ) in the reaction energy differs by 0.10 eV between cluster and slab, or 5% of that value.", "zero_point_terms": "They are harmonic, from the vibrations of 17 atoms at and around the reacting bonds, with all the others held. Each is for r²SCAN+rVV10's own states, and needn't suit a method whose value is between others.", "warnings": "The optimiser's points go through the program's interface for dynamics, which can warn of a trajectory's energy whenever the search jumps to an unrelated structure. A real change of electronic state at a given structure shows against its single point, and is then listed as a doubt."}, "known_errors": ["This sort of step missed our check against measurements. Against 3 measured activation energies of hydrides' and HCl's sticking on Si(001) and Ge(001), with zero-point terms added and the lowest of our mechanisms for each, r²SCAN+rVV10 was off by 0.33 eV on average (98% of their mean size), and too low in each. On the same structures the error was 0.26 eV (77%) in HSE06-D3(BJ), 0.21 eV (62%) in rev-vdW-DF2, 0.19 eV (57%) in RPBE. An apparent activation energy of sticking is only a rough measure of the saddle's energy from the gas.", "In 94 random steps of this kind, a second search with two to four times the tries found a path more than 0.1 eV lower, or one with no barrier, in 6, where barriers averaged 1.0 eV. Six slower ones hadn't ended, and neither search can find a mechanism that wasn't among its routes.", "On our structures, mostly of non-metals, VASP's single points repeated 133 of r²SCAN+rVV10's barriers to 0.008 eV on average (1% of their mean size), and 159 reaction energies to 0.012 eV (1%). A finer k-mesh moved such values by under 0.01 eV on average (under 1%), and by 0.17 eV at most.", "Energies are electronic ones, extrapolated to no smearing, with no zero-point, thermal or entropy terms and no spin–orbit coupling. They hold for this slab and coverage, and the slab's size wasn't varied for this case."], "doubts": ["Some of these results are doubtful; see the notes after them."], "reacting_bonds": {"site_and_mechanism": "GeH₃ goes to the Ge atom and GeH₃ to the Sn atom", "bonds_to_form": ["Ge159–Ge11", "Ge160–Sn15"], "bonds_to_break": ["Ge159–Ge160"]}, "outcome": "One saddle was found on the path.", "values": [{"quantity": "barrier", "definition": "The energy of the saddle less that of the path's start.", "eV": null}, {"quantity": "saddle's energy from the gas", "definition": "The energy of the saddle less that of the reactants apart. It's negative where the saddle lies below the gas's level.", "eV": null}, {"quantity": "reverse barrier", "definition": "The energy of the saddle less that of the path's end.", "eV": null}, {"quantity": "largest rise", "definition": "Each method's own largest rise from one state to a later one, between the reactants and the products, among the states that it calculated. In r²SCAN+rVV10 it's from the path's start to the saddle.", "eV": null}, {"quantity": "adsorption energy", "definition": "The energy of the path's start less that of the reactants apart. It's negative where the gas binds, before it reacts. Only places near the reacting sites were searched.", "eV": {"r²SCAN+rVV10": -0.56, "HSE06-D3(BJ)": -0.72, "rev-vdW-DF2": -0.46, "RPBE": 0.16, "ωB97M-V on a cluster": -0.65}, "agreement": "The slab's 3 methods with dispersion agree on the sign, and span 0.26 eV, or 46% of r²SCAN+rVV10's value. RPBE, without dispersion, has the opposite sign to r²SCAN+rVV10.", "zero_point_term_to_add_eV": {"r²SCAN+rVV10": 0.01}}, {"quantity": "reaction energy", "definition": "The energy of the path's end less that of the reactants apart. It's negative where the step releases energy. The product is the minimum in which this path ends, and may not be the lowest.", "eV": {"r²SCAN+rVV10": -2.05, "HSE06-D3(BJ)": -2.28, "rev-vdW-DF2": -1.65, "RPBE": -1.11, "ωB97M-V on a cluster": -2.27}, "agreement": "The slab's 3 methods with dispersion agree on the sign, and span 0.63 eV, or 31% of r²SCAN+rVV10's value. RPBE, without dispersion, has the same sign as r²SCAN+rVV10.", "zero_point_term_to_add_eV": {"r²SCAN+rVV10": 0.03}}], "notes": ["No rate is given, since the barrier or the vibrations that were calculated don't support one."], "states": {"about": "All of these are r²SCAN+rVV10's, unless a key names another method. An atom's number is its place in the cell, and a bonded neighbour is any atom within about 1.3 times the sum of the covalent radii, which at a saddle can be a mere contact. Energies count from the surface before the step, with any arriving gas far away. An imaginary wavenumber is from DFT's curvature along a direction that the optimiser's model gave, so its size is a lower limit. Stiff vibrations are the harmonic ones above 1300 cm⁻¹, of the atoms around the reacting bonds alone. Bader's charges are left out where their basins were doubtful, and on a slab with covalent bonds between like atoms, where their signs can mislead. Löwdin's are on another scale, and are too positive by the electrons that their orbitals miss, as their mean shows. A slab's gap and edges are those of the whole thin slab at its k-points, surface states and underside included, so they aren't the material's own. Those points omit Γ, so they can overstate even the slab's gap, and serve only to compare states. Where a molecule has no bound empty level, its LUMO is a state of its box. The dipole is the whole cell's, and is positive where its positive end is on top.", "in_order": [{"state": "the surface before the step", "is": "a minimum", "stiff_vibrations_per_cm": [2020, 2049], "bonded_neighbours_Å": {"Ge11": "Ge27 2.40, Ge23 2.41, Ge12 2.50", "Sn15": "Ge31 2.71, Ge27 2.72, Ge16 2.77"}, "loewdin_charges_e": {"Ge11": 0.2, "Sn15": 0.08, "mean of all atoms": 0.03}, "gap_eV": {"r²SCAN+rVV10": 0.88, "HSE06-D3(BJ)": 1.23}, "band_edges_from_the_vacuum_eV": {"r²SCAN+rVV10": {"highest_filled": -5.06, "lowest_empty": -4.17}, "HSE06-D3(BJ)": {"highest_filled": -5.19, "lowest_empty": -3.97}}, "dipole_e_Å": 0.15}, {"state": "the arriving gas", "is": "a molecule of Ge₂H₆", "lengths_Å": {"Ge159–Ge160": 2.4}, "stiff_vibrations_per_cm": [2136, 2141, 2145, 2146, 2155, 2156], "bonded_neighbours_Å": {"Ge159": "H166 1.52, H165 1.52, H164 1.52, Ge160 2.40", "Ge160": "H162 1.52, H163 1.52, H161 1.52, Ge159 2.40"}, "loewdin_charges_e": {"Ge159": 0.28, "Ge160": 0.28, "mean of all atoms": 0.04}, "homo_lumo_gap_eV": {"r²SCAN+rVV10": 6.99, "HSE06-D3(BJ)": 7.16}}, {"state": "the path's start", "is": "a minimum", "energy_eV": -0.56, "lengths_Å": {"Ge159–Ge11": 3.31, "Ge160–Sn15": 4.02, "Ge159–Ge160": 2.4}, "stiff_vibrations_per_cm": [1741, 2015, 2038, 2132, 2137, 2158, 2166, 2174], "bonded_neighbours_Å": {"Ge11": "H166 1.87, Ge23 2.43, Ge27 2.43, Ge12 2.51", "Sn15": "Ge31 2.70, Ge27 2.71, Ge16 2.76", "Ge159": "H164 1.52, H165 1.53, H166 1.60, Ge160 2.40", "Ge160": "H162 1.52, H163 1.52, H161 1.52, Ge159 2.40"}, "loewdin_charges_e": {"Ge11": 0.18, "Sn15": 0.02, "Ge159": 0.36, "Ge160": 0.29, "mean of all atoms": 0.03}, "gap_eV": {"r²SCAN+rVV10": 1.23, "HSE06-D3(BJ)": 1.6}, "dipole_e_Å": 0.55, "other_bonds_since_the_reactants": "Ge11–H166 formed"}, {"state": "the saddle", "is": "a saddle", "energy_eV": 0.21, "lengths_Å": {"Ge159–Ge11": 2.76, "Ge160–Sn15": 3.09, "Ge159–Ge160": 2.62}, "angles_deg": {"Ge160–Ge159–Ge11": 85, "Ge159–Ge160–Sn15": 79}, "imaginary_wavenumber_per_cm": 127, "stiff_vibrations_per_cm": [1973, 2028, 2043, 2045, 2051, 2058, 2114, 2115], "bonded_neighbours_Å": {"Ge11": "Ge27 2.43, Ge23 2.48, Ge12 2.52, Ge159 2.76", "Sn15": "Ge27 2.61, Ge31 2.68, Ge16 2.71, Ge160 3.09", "Ge159": "H164 1.53, H166 1.54, H165 1.55, Ge160 2.62, Ge11 2.76", "Ge160": "H162 1.53, H163 1.53, H161 1.54, Ge159 2.62, Sn15 3.09"}, "loewdin_charges_e": {"Ge11": 0.03, "Sn15": 0.19, "Ge159": 0.23, "Ge160": 0.26, "mean of all atoms": 0.03}, "gap_eV": {"r²SCAN+rVV10": 1.01, "HSE06-D3(BJ)": 1.32}, "dipole_e_Å": 0.18}, {"state": "the path's end", "is": "a minimum", "energy_eV": -2.05, "lengths_Å": {"Ge159–Ge11": 2.42, "Ge160–Sn15": 2.61, "Ge159–Ge160": 4.25}, "stiff_vibrations_per_cm": [2040, 2047, 2110, 2116, 2130, 2130, 2137, 2145], "bonded_neighbours_Å": {"Ge11": "Ge159 2.42, Ge23 2.44, Ge27 2.44, Ge12 2.50", "Sn15": "Ge160 2.61, Ge31 2.62, Ge27 2.62, Ge16 2.68", "Ge159": "H164 1.53, H166 1.53, H165 1.53, Ge11 2.42", "Ge160": "H162 1.52, H161 1.53, H163 1.53, Sn15 2.61"}, "loewdin_charges_e": {"Ge11": 0.01, "Sn15": 0.24, "Ge159": 0.27, "Ge160": 0.2, "mean of all atoms": 0.03}, "gap_eV": {"r²SCAN+rVV10": 1.78, "HSE06-D3(BJ)": 2.17}, "dipole_e_Å": 0.23}]}, "structures": {"about": "Positions in Å of the reacting groups and the atoms that hold them, with the vacuum along +z. The slab is periodic in its plane, so two bonded atoms may be printed a cell apart. The minima and saddles are r²SCAN+rVV10's.", "the path's start": "Ge11 8.83 8.03 14.97; Ge12 11.32 8.01 15.28; Sn15 8.59 12.04 16.02; Ge16 11.29 12.02 15.45; Ge23 8.09 5.92 14.02; Ge27 8.09 10.18 14.11; Ge31 8.12 13.93 14.15; Ge159 8.14 8.53 18.17; Ge160 6.10 9.81 18.26; H161 5.04 8.98 18.97; H162 6.38 11.10 19.01; H163 5.67 10.09 16.83; H164 9.44 9.31 18.26; H165 8.20 7.29 19.06; H166 8.16 7.87 16.71", "the saddle": "Ge11 8.78 8.10 15.31; Ge12 11.30 7.99 15.28; Sn15 8.67 11.90 15.66; Ge16 11.37 11.99 15.41; Ge23 8.10 6.02 14.15; Ge27 8.14 10.00 13.95; Ge31 8.07 14.02 14.14; Ge159 8.91 9.02 17.91; Ge160 6.68 10.26 17.36; H161 6.07 9.04 18.09; H162 6.34 11.45 18.27; H163 5.94 10.30 16.02; H164 10.24 9.71 17.58; H165 8.48 9.69 19.24; H166 9.10 7.56 18.36", "the path's end": "Ge11 8.74 7.95 15.34; Ge12 11.24 7.99 15.33; Sn15 8.71 12.00 15.57; Ge16 11.38 12.00 15.40; Ge23 8.12 5.98 14.05; Ge27 8.09 9.94 14.08; Ge31 8.09 14.06 14.07; Ge159 7.94 7.89 17.62; Ge160 7.69 12.12 17.97; H161 6.43 11.25 18.03; H162 8.67 11.64 19.03; H163 7.30 13.57 18.27; H164 8.54 9.04 18.43; H165 6.42 7.99 17.67; H166 8.38 6.58 18.27"}, "notes_on_the_results": {"doubts": ["Another proposed path, which might be lower, came to nothing in DFT. The path has a hump, at which no saddle was found."]}, "run_times": ["relaxations with the learned potential PET-MAD and D3(BJ) (158 atoms): 47 s on 8 vCPUs (AMD EPYC).", "r²SCAN+rVV10 relaxation in our DFT code, with the learned potential PET-MAD choosing the steps, 9 runs (158 to 166 atoms): 155 to 2,002 s each on 16 vCPUs (AMD EPYC, Intel Xeon).", "r²SCAN+rVV10 single point in our DFT code, with a search for lower electronic states, 10 runs (158 to 166 atoms): 281 to 804 s each on 16 vCPUs (AMD EPYC, AMD EPYC 9755, Intel Xeon).", "search for the step's paths with the learned potential PET-MAD and D3(BJ) (166 atoms): 4,476 s on 16 vCPUs (AMD EPYC).", "r²SCAN+rVV10 relaxation of a molecule in our DFT code, with the learned potential PET-MAD choosing the steps (8 atoms): 21 s on 8 vCPUs (AMD EPYC).", "r²SCAN+rVV10 single point of a molecule in our DFT code, with a search for lower electronic states (8 atoms): 20 s on 8 vCPUs (AMD EPYC).", "r²SCAN+rVV10 search for saddles and their ends in our DFT code, with the learned potential PET-MAD choosing the steps (166 atoms): 41,817 s on 16 vCPUs (Intel Xeon).", "rev-vdW-DF2 single point of a molecule in our DFT code, with a search for lower electronic states (8 atoms): 14 s on 8 vCPUs (AMD EPYC).", "RPBE single point of a molecule in our DFT code, with a search for lower electronic states (8 atoms): 6 s on 8 vCPUs (AMD EPYC).", "HSE06-D3(BJ) single point of a molecule in our DFT code, with a search for lower electronic states (8 atoms): 18 s on 8 vCPUs (AMD EPYC).", "rev-vdW-DF2 single point in our DFT code, with a search for lower electronic states (158 atoms): 180 s on 16 vCPUs (AMD EPYC).", "RPBE single point in our DFT code, with a search for lower electronic states (158 atoms): 274 s on 16 vCPUs (Intel Xeon).", "HSE06-D3(BJ) single point in our DFT code, with a search for lower electronic states (158 atoms): 39 s on one H100.", "rev-vdW-DF2 single points on 3 structures in our DFT code, with a search for lower electronic states (166 atoms): 596 s on 16 vCPUs (Intel Xeon).", "RPBE single points on 3 structures in our DFT code, with a search for lower electronic states (166 atoms): 676 s on 16 vCPUs (Intel Xeon).", "HSE06-D3(BJ) single points on 3 structures in our DFT code, with a search for lower electronic states (166 atoms): 138 s on one H100.", "r²SCAN+rVV10 force constants by finite differences in our DFT code, 4 runs (158 to 166 atoms): 2,785 to 6,207 s each on 16 vCPUs (AMD EPYC, AMD EPYC 9755, Intel Xeon).", "r²SCAN+rVV10 force constants by finite differences in our DFT code (8 atoms): 106 s on 8 vCPUs (AMD EPYC).", "single points of a molecule or a capped cluster in HSE06-D3(BJ), ωB97M-V, r²SCAN+rVV10, in a triple-zeta basis, in our DFT code, 2 runs (8 to 23 atoms): 7 to 56 s each on 8 vCPUs (AMD EPYC, Intel Xeon).", "single points of a molecule or a capped cluster in HSE06-D3(BJ), ωB97M-V, r²SCAN+rVV10, in a triple-zeta basis, in our DFT code, 3 runs (31 atoms): 40 to 68 s each on 16 vCPUs (AMD EPYC 9755, Intel Xeon 6975P-C)."]}